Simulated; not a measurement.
{"formula": "CsPa2O6", "space_group": "Fd-3m", "property": "relaxed structure and formation energy", "method": {"name": "r²SCAN", "program": "dft", "known_error": "On compounds of Pa to Cm in our tests, with or without rVV10, it missed over 50 measured formation enthalpies by 0.07 to 0.08 eV per atom and 147 volumes by 2.2% on average. Its competing phases and elements may have used any of our builds. Put on one zero, their energies agreed within 0.13 meV per atom in nine of ten, but about one magnetic run in fifty ended in another state."}, "notes": ["A learned potential took the relaxation's first steps, and DFT finished it. No distortion of lower symmetry was looked for, except any that an order of spins or orbitals brings, so the crystal may be unstable against one.", "The values with spin–orbit coupling rest on a further run, with no atom moved and the spins started along c. All the others leave it out. With Pa to Cm we haven't tested the coupling's effect on the formation energy against measurement, and it can differ much between functionals and between programs.", "The hull is built from a list of measured and predicted phases of these elements, in the same method. Most of those were relaxed by a learned potential and then loosely by DFT, which in a few left the potential's cell as it was.", "In our tests the cohesive energies of Th to Cm missed by up to 1 eV per atom.", "The states at the Fermi level are averaged over about 0.1 eV.", "The formation energy is relative to bcc Cs, tetragonal Pa and O₂ molecules.", "Our list of phases has no other structure of this formula, so none was compared.", "Few compounds of Pa have been made, so a missing competing phase is likelier than usual.", "Protactinium has no stable isotope, so this crystal is radioactive.", "Without a U, r²SCAN can turn an insulating oxide or halide with moments into a metal.", "r²SCAN can give a metal moments that are too large, or that the real one lacks, and can choose the wrong order."], "caution": "Some of these results are doubtful; see the notes after them.", "structure": {"origin_choice": 2, "cell": {"a": 11.411}, "sites": [["Cs", "8a", 0.125, 0.125, 0.125], ["Pa", "16d", 0.5, 0.5, 0.5], ["O", "48f", 0.4339, 0.125, 0.125]], "relaxed_in": "r²SCAN", "before_relaxation": {"source": "a calculated one from the Alexandria database", "space_group": "Fd-3m", "origin_choice": 2, "cell": {"a": 11.48}, "sites": [["Cs", "8a", 0.125, 0.125, 0.125], ["Pa", "16d", 0.5, 0.5, 0.5], ["O", "48f", 0.434, 0.125, 0.125]]}}, "values": {"formation_energy_eV_per_atom": -3.211, "energy_above_hull_meV_per_atom": 123, "cohesive_energy_eV_per_atom": 6.6, "band_gap_eV": 0.0, "states_at_fermi_level_per_eV_per_atom": 0.58, "unenhanced_sommerfeld_coefficient_mJ_per_K2_per_mol_of_atoms": 1.36, "density_g_per_cm3": 6.18, "volume_Å3_per_atom": 20.63, "magnetic_order": "ferromagnetic", "kind_of_order_is_decided_in_this_method": false, "net_moment_μB_per_formula_unit": 1.0, "formation_energy_with_spin_orbit_eV_per_atom": -3.26, "band_gap_with_spin_orbit_eV": 0.0, "dimensions_of_bonding": 3, "is_polar": false, "nearest_neighbours_Å": {"Pa–O": 2.15, "Cs–O": 3.53}, "neighbours": {"Cs": "18 O (6 at 3.53 and 12 at 4.09 Å)", "Pa": "6 O at 2.15 Å [PaO₆ octahedron]", "O": "2 Pa at 2.15 Å (139° apart) and 3 Cs (1 at 3.53 and 2 at 4.09 Å)"}, "lowest_mixture_of_other_formulas": [{"formula": "CsPaO3", "space_group": "Fd-3m", "share_of_atoms": 0.556, "formation_energy_eV_per_atom": -3.303, "structure_is_from": "our own calculations"}, {"formula": "Pa2O5", "space_group": "R-3m", "share_of_atoms": 0.389, "formation_energy_eV_per_atom": -3.848, "structure_is_from": "our own calculations"}, {"formula": "O2", "space_group": "C2/m", "share_of_atoms": 0.056, "formation_energy_eV_per_atom": -0.028, "structure_is_from": "the Materials Project"}], "energy_above_that_mixture_meV_per_atom": 123}, "notes_on_the_results": {"notes": ["Through its 6 O, Pa shares corners with 6 Pa (Pa–O–Pa 139°). That count leaves out Cs.", "The relaxed crystal is itself among the listed phases, one built by analogy with a form of CsU₂O₆.", "The magnetic order is undecided, since the lowest states are too close to rank with confidence.", "Its states at the Fermi level have no value with spin–orbit coupling, since the ground state and the further runs with it and without it don't all have the same net moment, which may or may not be the coupling's doing.", "The moments vanish in a run with spin–orbit coupling, so the magnetic order that is given may exist only without it."]}, "run_times": {"relaxation_and_ground_state": ["The learned potential PET-MAD, first guess at the structure, which DFT may not use (18 atoms): 10 s on 4 vCPUs (Intel Xeon).", "r²SCAN single point, 9 runs (18 atoms): from 16 s (4×4×4 k-mesh, light settings) to 72 s (4×4×4 k-mesh, spin-polarised, light settings) on 4 vCPUs (Intel Xeon), summing to 6.1 min.", "r²SCAN single point (18 atoms, 6×6×6 k-mesh, spin-polarised): 15 s on 16 vCPUs (Intel Xeon).", "r²SCAN relaxation, 2 runs (18 atoms, 5×5×5 k-mesh, 5 steps): 16 s and 24 s (spin-polarised) on 16 vCPUs (Intel Xeon).", "r²SCAN single point with band energies, 2 runs (18 atoms, 6×6×6 k-mesh, spin-polarised): 6 s (bands at 5 k-points) and 30 s (bands at 29 k-points) on 16 vCPUs.", "r²SCAN single point with density of states (18 atoms, 4×4×4 k-mesh, 8×8×8 k-mesh for the density of states, spin-polarised): 28 s on 16 vCPUs (Intel Xeon).", "r²SCAN+SOC single point with density of states, 2 runs (18 atoms, 4×4×4 k-mesh, 8×8×8 k-mesh for the density of states): 61 s to 2.3 min each on 16 vCPUs (Intel Xeon).", "r²SCAN+SOC single point with density of states (18 atoms, 4×4×4 k-mesh, 8×8×8 k-mesh for the density of states): 13 min on 16 vCPUs (Intel Xeon).", "Together these used 5.2 vCPU-hours."]}}